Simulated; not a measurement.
{"formula": "AgPdSe4", "space_group": "P2/c", "property": "orbital make-up of the electronic states", "method": {"name": "r²SCAN, with Löwdin's projections of the states", "program": "our DFT code", "known_error": "In our tests on 61 crystals, our DFT code and VASP agreed within 0.05 eV on a centre and 1 point on a share nine times in ten, but another choice of orbitals often changes a share by 10 to 60% of itself, and typically moves a centre by 0.1 eV, or by 0.3 for an early metal's d and 0.7 for a metal's p."}, "notes": ["Our DFT code projects the states on free atoms' orbitals, made orthogonal by Löwdin's method, and our own script averages over energy, so counts and shares are approximate.", "A shell's centre is the mean energy of the middle 80% of its filled states, over all its element's atoms, and its marks are the means around their 10% and 90% points. Its count includes its share of the bonds, so a formally empty shell has one too.", "Energies are from the Fermi level, and states are counted down to −12 eV, or −17 for Se 4p. A shell may have gaps between its marks, so its centre is a mean and needn't be a level. Weight in a distant band can pull a mark far out, and the centre too.", "Densities of states are of both spins, and are converged to about 5%, except beside narrow peaks and in dips. Those at the Fermi level are averaged over about 0.1 eV, so beside a steep edge they take in its tail.", "The rest of the states lies in shells that aren't named, such as most elements' outer s, or in no orbital, as between the atoms. Most metals' empty p shells aren't projected on, so their neighbours' counts and shares take in part of that weight.", "These states are calculated without spin–orbit coupling, which would split Se 4p."], "values": {"filled_shells": {"Ag 4d": {"electrons_per_atom": 9.7, "centre_eV": -3.95, "lower_mark_eV": -5.1, "upper_mark_eV": -2.5}, "Pd 4d": {"electrons_per_atom": 9.0, "centre_eV": -2.77, "lower_mark_eV": -4.9, "upper_mark_eV": -1.2}, "Se 4p": {"electrons_per_atom": 4.3, "centre_eV": -3.21, "lower_mark_eV": -5.9, "upper_mark_eV": -0.6}}, "states_at_the_fermi_level_per_eV_per_atom": 0.69, "mean_states_per_eV_per_atom_in_ranges_from_the_fermi_level": {"−1.5 to 0 eV": 0.66, "−0.3 to 0 eV": 0.67, "0 to 0.3 eV": 0.46, "0 to 1.5 eV": 0.2}, "shares_at_the_fermi_level_percent": {"Se 4p": 74, "Pd 4d": 13, "Ag 4d": 9, "the rest": 5}, "states_at_the_fermi_level_per_eV_per_atom_of_its_element": {"Ag 4d": 0.37, "Pd 4d": 0.54, "Se 4p": 0.77}}, "structure": {"cell": {"a": 8.266, "b": 4.142, "c": 9.212, "beta": 120.95}, "sites": [["Ag", "2e", 0, 0.0462, 0.25], ["Pd", "2b", 0.5, 0.5, 0], ["Se", "4g", 0.2192, 0.4235, 0.7185], ["Se", "4g", 0.305, 0.1147, 0.5471]], "relaxed_in": "r²SCAN", "starting_structure": "a calculated one from the Alexandria database"}, "ground_state": {"method": "r²SCAN", "program": "our DFT code", "energy_above_hull_meV_per_atom": 55, "magnetic_order": "none"}, "notes_on_the_results": {"notes": ["Within 1.5 eV of the Fermi level the density of states, per eV and atom and averaged over about 0.1 eV, is highest (0.75) at −1.10 eV. Unaveraged, it is under 0.002, as in a gap or a very light band, from about +0.68 to +1.03 eV."]}, "run_times": {"this_property": ["Our DFT code, r²SCAN single point with density of states (12 atoms, 225 k-points, 1,296-point k-mesh for the density of states): 74 s on 16 vCPUs (Intel Xeon)."]}}